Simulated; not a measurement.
{"formula": "Ag3OF2", "space_group": "C2/m", "property": "altermagnetism and spin splitting", "method": {"name": "r²SCAN", "program": "dft", "known_error": "Its classing of a given order agreed with a second analysis for all 137 antiferromagnets in our tests, so it is as sure as the calculated order and structure."}, "notes": ["These values belong to the calculated collinear order, which may well not be the real one, and another order would have others.", "The remaining notes are on the crystal's structure and ground state.", "r²SCAN can choose the wrong magnetic order, or give one to a crystal that really has none."], "caution": "The crystal's structure or ground state is in some doubt; see the notes after the results.", "values": {"is_altermagnet": false, "largest_spin_moment_within_a_sphere_μB": 0.34}, "structure": {"cell": {"a": 5.909, "b": 10.424, "c": 5.937, "beta": 112.17}, "sites": [["Ag", "2a", 0, 0, 0], ["Ag", "2d", 0, 0.5, 0.5], ["Ag", "4g", 0, 0.3498, 0], ["Ag", "4h", 0, 0.1422, 0.5], ["O", "4i", 0.3057, 0, 0.7489], ["F", "8j", 0.2134, 0.1929, 0.2371]], "relaxed_in": "r²SCAN", "starting_structure": "a calculated one from the Alexandria database"}, "ground_state": {"method": "r²SCAN", "program": "dft", "energy_above_hull_meV_per_atom": 44, "magnetic_order": "antiferromagnetic"}, "notes_on_the_results": {"notes": ["In the calculated order, spins are parallel out to 3.13 Å, and opposed in all of the Ag3–Ag3 pairs at 3.61 Å. An element's sites are numbered as they come in the structure. The real crystal's pattern can be another.", "It isn't an altermagnet, since a translation takes one spin's atoms to the other's, which makes the two spins' bands the same at every k-point. None of the orders that were searched is one.", "The remaining notes are on the crystal's structure and ground state.", "The crystal's relaxation began in space group Immm with 6 atoms in the primitive cell, and didn't keep that symmetry.", "Against the structure on which the magnetic orders were first compared, the lowest one's relaxation shifts atoms by up to 0.33 Å.", "Without a U, the gap in r²SCAN of a compound with moments on an open d shell can be several times too narrow."]}}